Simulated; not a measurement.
{"formula": "La4Al2O9", "space_group": "P2_1/c", "property": "point defect", "of": {"defect": "interstitial Al"}, "method": {"name": "r²SCAN supercell at one k-point, searched from several starting structures in PBEsol, corrected for its size, and set against HSE06's band edges", "program": "VASP 6.6.1, with our DFT code for the band edges and the permittivity, and pydefect 0.10.1 for the correction"}, "notes": ["Charges from +3 to +1 were calculated, in a supercell of 120 atoms whose images lie 11.5 Å apart. There, at one mean-value k-point, away from Γ, VASP relaxed eight defect structures with PBEsol, and then, with r²SCAN, the best at each charge that the defect held. A relaxation stops, often at its first step in the second functional, once it is predicted to gain under 4 meV more in the first or 8 meV in the second, and that gain is counted. One that runs out of steps may have up to 50 meV left. The size correction (after Kumagai and Oba) uses a static permittivity of 13.2 to 17.8 by axis.", "The remaining notes are on the crystal's structure and ground state.", "The gap in r²SCAN is typically 20 to 30% too narrow, by our tests."], "caution": "Some of these results are doubtful; see the notes after them.", "structure": {"cell": {"a": 7.946, "b": 11.087, "c": 11.449, "beta": 109.82}, "sites": [["La", "4e", 0.0246, 0.0943, 0.2922], ["La", "4e", 0.1667, 0.6256, 0.5737], ["La", "4e", 0.3369, 0.1262, 0.9173], ["La", "4e", 0.4721, 0.5811, 0.188], ["Al", "4e", 0.1503, 0.1937, 0.6229], ["Al", "4e", 0.2721, 0.6957, 0.8689], ["O", "4e", 0.0633, 0.7392, 0.8778], ["O", "4e", 0.0703, 0.0079, 0.8981], ["O", "4e", 0.1374, 0.2284, 0.4708], ["O", "4e", 0.2029, 0.0445, 0.6748], ["O", "4e", 0.2694, 0.7172, 0.2388], ["O", "4e", 0.281, 0.2156, 0.2471], ["O", "4e", 0.279, 0.5443, 0.8268], ["O", "4e", 0.4146, 0.7336, 0.0172], ["O", "4e", 0.4252, 0, 0.1064]], "relaxed_in": "r²SCAN", "starting_structure": "a calculated one from the Materials Project"}, "values": {"host_band_gap_eV": 5.71, "stable_charges": [3, 1], "further_charges_may_be_stable": true, "transition_levels": [{"charges": "+3/+1", "above_valence_band_eV": 4.11, "below_conduction_band_eV": 1.61}], "formation_energy_with_fermi_level_at_valence_band_top_eV": {"+3": -9.73, "+2": -5.55, "+1": -1.52}, "formation_energy_with_fermi_level_in_mid_gap_eV": -1.16, "growth_for_these_energies": {"favours_the_defect": "most", "chemical_potentials_from_elements_at_0_K_eV": {"Al": -0.43}, "in_equilibrium_with": ["the phases into which the crystal would decompose, in its place", "solid La₂O₃ from the Materials Project", "solid LaAlO₃ from the Materials Project", "solid LaAl₂ from the Materials Project"]}, "opposite_growth": {"chemical_potentials_from_elements_at_0_K_eV": {"Al": -7.23}, "in_equilibrium_with": ["the phases into which the crystal would decompose, in its place", "O₂ gas at 1000 K and 1 bar", "solid La₂O₃ from the Materials Project", "solid LaAlO₃ from the Materials Project"], "adds_to_formation_energy_eV": 6.8}, "capture_of_a_carrier": {"charge_before": 1, "captures": "hole", "zero_phonon_line_eV": 4.04, "relaxation_energy_eV": 1.02, "mean_phonon_energy_meV": 67, "huang_rhys_factor": 15.2, "classical_barrier_to_nonradiative_capture_eV": 2.23, "emission_peak_if_radiative_eV": 3.02, "emission_width_at_300_K_eV": 0.66}}, "ground_state": {"method": "r²SCAN", "program": "our DFT code", "energy_above_hull_meV_per_atom": 12, "magnetic_order": "none"}, "notes_on_the_results": {"notes": ["Aligned by the mean electrostatic potential, HSE06's valence-band top lies 0.71 eV below r²SCAN's, and its conduction-band bottom 0.25 eV above r²SCAN's, whose gap is 4.76 eV with the supercell's settings. Unless it is said below, a deep level stays put while those edges move, so its depth changes by that edge's shift.", "The level (+3/+1) takes more than one electron at once, but there the charge +2 lies 0.07 eV higher, so near that a negative U isn't shown. It isn't known whether the defect can turn negative.", "At a charge of +3, it has 4 O at 1.76 to 1.81 Å, and 3 O atoms have moved 0.8 to 0.9 Å towards it. At a charge of +1, it has 3 O at 1.86 to 1.90 Å.", "These energies put the crystal 12 meV per atom above its competing phases of other formulas, which is within the functional's error, so it is taken as level with them, which narrows the chemical potentials' range or fixes them. From its element at 0 K, whatever else that would form, it costs 0.43 eV less.", "At a charge of +1 the defect can capture a hole from the valence-band top, which frees 4.04 eV. The atoms then move, by 2.0 amu^½ Å in mass-weighted distance, and give 1.02 eV to phonons, so the emission peaks at 3.02 eV. Of that relaxation, 0.31 eV is the correction for the cell's size, mostly for the ions' polarisation beyond it. The motion and its forces are only those within the cell. By the forces that set off that motion, the phonons' mean energy is 67 meV, and so the Huang–Rhys factor is 15. That makes the band 0.62 eV wide at half its height in the cold, and 0.66 eV at 300 K. The two states' parabolas cross 2.2 eV up, which is the classical barrier to capture without light. Any error in HSE06's gap passes into these energies. This capture is at the level (+2/+1), 4.04 eV above the valence-band top and 1.68 eV below the conduction-band bottom. That isn't among the levels above, since the state at a charge of +2 misses being stable by 0.07 eV where it comes nearest. In that state, with one unpaired electron and 59% of the atoms' spin on one Al and one La, it has 3 O at 1.78 Å. Stiff modes rule the phonons' mean energy, so the Huang–Rhys factor is a lower bound. The hole is taken from its band's edge, though by this method it first traps itself in this crystal, by 0.65 eV, which would lower the zero-phonon line by as much. In our tests in GaN, this method's emission peaks were 0.15 to 0.9 eV too low.", "Much of the conduction-band bottom lies on La, whose 4f levels r²SCAN misplaces, so the defect's levels are less sure than usual.", "These further numbers aren't settled. With a calculated band mass of 0.61 free-electron masses, a hydrogen-like model would bind the electron at a charge of 0 by roughly 0.037 eV.", "No charge more negative than +1 was calculated. The defect may rearrange again to take more carriers, so which of those are stable isn't known.", "These numbers aren't settled, and are only for information. With the Fermi level at the valence-band top, the formation energy came out at 4.16 eV or less at a charge of 0. A bound isn't a run's energy, but that of the next charge with a weakly bound carrier added.", "O₂ is taken as no richer than at 1000 K and 1 bar, and all else is at 0 K. With the Fermi level less than 3.24 eV above the valence-band top its energy is below zero, so it would form until it had pushed the Fermi level back.", "Each charge's spin was chosen at a k-point that splits degenerate levels, and in PBEsol unless another came close there, so a higher one may be the true one. Only its likeliest places were calculated, so a lower one may have been missed. Only the nearest neighbours are listed, so longer bonds may be left out. HSE06 often makes so wide a gap too narrow, by a few tenths of an eV or, in the widest, by over 2 eV, so levels may lie further from one edge or both than is given, and one just inside the true gap may be missed. The edges' error also passes into the formation energies of charged states, and of those with a shallow or localised carrier."], "on_the_method": {"known_error": "This sort of defect wasn't checked systematically, but donors' levels deeper than 0.1 eV were 0.4 eV from measured ones on average, and anion vacancies' 0.6 eV; formation energies were 0.5 eV off for Schottky and Frenkel pairs, nearly all in halides, and a like calculation of neutral oxygen vacancies was 0.8 eV off."}}, "run_times": {"this_property": ["Our DFT code, r²SCAN single point (60 atoms, 12 k-points): 15 s on 16 vCPUs (AMD EPYC).", "Our DFT code, HSE06 single point with band energies (60 atoms, 6 k-points, bands at 1 k-point): 7.9 min on 32 vCPUs (AMD EPYC).", "Our DFT code, r²SCAN single point with band energies (60 atoms, 24 k-points, bands at 4 k-points): 22 s on 16 vCPUs (AMD EPYC).", "Our DFT code, r²SCAN DFPT Γ-point phonons, permittivity and Born charges with their ground state (60 atoms, 12 k-points, further k-points of its own for the field's response): 6.8 min on 16 vCPUs (AMD EPYC).", "pydefect, finite-size charge corrections, 13 runs: 2 to 4 s each on 4 vCPUs, summing to 29 s.", "Its runs, timed or not, include those on the perfect crystal, and any on an element, but not those behind its hull of competing phases."]}}